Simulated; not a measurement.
{"formula": "InVO4", "space_group": "Cmcm", "property": "the gap in a hybrid made for molecules, with unscreened exchange at long range", "method": {"name": "a long-range corrected hybrid, starting from the crystal as relaxed in r²SCAN", "program": "dft", "settings": {"hybrid": "LC-wPBE"}, "run_in": "LC-ωPBE", "as_run": ["The DFT code calculated the crystal as relaxed in r²SCAN, with no atom moved, in LC-ωPBE, which has no exact exchange at short range and 100% at long range, on PBE."], "in_general": "CAM-B3LYP (Yanai et al., 2004) and LC-ωPBE (Vydrov and Scuseria, 2006) lack a crystal's screening. Spin–orbit coupling and zero-point motion are left out. Allowing for those, in our tests CAM-B3LYP's gaps were 1 to 3 eV too wide in semiconductors and main-group oxides, and LC-ωPBE's 4 to 5, reaching 5 and 7 with partly filled d shells. CAM-B3LYP was within about 1 eV in alkali halides and alkaline-earth fluorides. The DFT code gives the levels and the moments. Our own scripts find the band edges, taking levels between the k-mesh's points from a like hybrid of shorter range."}, "notes": ["The DFT code calculated the crystal as relaxed in r²SCAN, with no atom moved, in LC-ωPBE, which has no exact exchange at short range and 100% at long range, on PBE."], "structure": {"cell": {"a": 5.745, "b": 8.523, "c": 6.645}, "sites": [["In", "4a", 0, 0, 0], ["V", "4c", 0, 0.3599, 0.25], ["O", "8f", 0, 0.248, 0.0458], ["O", "8g", 0.2431, 0.9752, 0.25]], "relaxed_in": "r²SCAN", "starting_structure": "a measured one from the Crystallography Open Database"}, "values": {"band_gap_by_LC-ωPBE_in_eV": 10.25}, "notes_on_the_results": {"notes": ["Band gap (LC-ωPBE): 10.25 eV, direct, at the zone-boundary point k = (0, 1, 0). r²SCAN's own gap is 3.60 eV, and direct. Here k is in the reciprocal axes of the conventional cell."]}, "run_times": {"this_calculation": ["LC-ωPBE single point (12 atoms, 45 k-points): 35 s on 16 vCPUs (AMD EPYC).", "The DFT code, double-range-separated hybrid single point with band energies (12 atoms, 45 k-points, bands at 5 k-points): 38 s on 16 vCPUs (AMD EPYC).", "Together these used 19 vCPU-minutes."]}}